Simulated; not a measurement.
{"formula": "VCoGe", "space_group": "F-43m", "property": "band gap under pressure", "method": {"name": "r²SCAN, from cells of slightly less and more volume with the shape and atoms relaxed, at 0 K", "program": "dft", "known_error": "In our tests of r²SCAN on nine mostly stiff crystals without moments, the gap's dE/d ln V was on average 1.0 eV from the measured one and its dE/dP 7 meV per GPa, though a soft crystal's error per GPa can be many times that."}, "notes": ["The remaining notes are on the crystal's structure and ground state.", "In an intermetallic compound, boride, carbide or silicide of a transition metal, the gap in r²SCAN can be too wide as well as too narrow."], "caution": "Some of these results are doubtful; see the notes after them.", "structure": {"cell": {"a": 5.469}, "sites": [["V", "4a", 0, 0, 0], ["Co", "4c", 0.25, 0.25, 0.25], ["Ge", "4b", 0.5, 0.5, 0.5]], "relaxed_in": "r²SCAN", "starting_structure": "a calculated one from the Open Quantum Materials Database"}, "values": {"gap_slope_with_pressure_meV_per_GPa": 2.0, "gap_slope_with_log_volume_eV": -0.39, "least_direct_gap_slope_with_log_volume_eV": -0.61, "hydrostatic_bulk_modulus_GPa": 194}, "ground_state": {"method": "r²SCAN", "program": "dft", "energy_above_hull_meV_per_atom": 0, "band_gap_eV": 0.93, "magnetic_order": "none"}, "notes_on_the_results": {"notes": ["With 2% less and more volume (steps of 0.02 in ln V), and the shape and atoms relaxed, the pressure changes by +4.05 and −3.71 GPa, which is a bulk modulus of 194 GPa.", "The r²SCAN gap changes by +8 meV when squeezed and by −8 meV when stretched, so dE/d ln V is −0.39 eV and dE/dP is 2.0 meV per GPa.", "The least direct gap changes by +8 meV when squeezed and by −16 meV when stretched, so its dE/d ln V is −0.61 eV and its dE/dP is 3.1 meV per GPa. The two sides differ, so that slope is rough.", "A slope of under 1 eV in the volume is within the method's error, so even its sign is unsure."]}, "run_times": {"this_property": ["r²SCAN relaxation in a fixed cell, 3 runs (3 atoms, 1,024 k-points, 1 step): 6 to 7 s each on 4 vCPUs (AMD EPYC), summing to 19 s.", "r²SCAN single point with band energies, 3 runs (3 atoms, 8×8×8 k-mesh, bands at 32 k-points): 5 to 6 s each on 4 vCPUs (AMD EPYC), summing to 16 s.", "Together these used 2.3 vCPU-minutes."]}}